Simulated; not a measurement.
{"formula": "La3BiNTe", "space_group": "P2_1/m", "property": "electric field gradients and quadrupole couplings", "method": {"name": "r²SCAN+rVV10", "program": "dft", "known_error": "In our tests on 74 crystals, 83 quadrupole couplings of various elements lay typically 10% from the measured ones, and within 25% four times in five, though small ones can be far off."}, "notes": ["The gradients are for atoms at rest. Vzz is the tensor's principal value of largest size. A coupling is the size of eQVzz/h, for the isotope's tabulated quadrupole moment Q (Stone, IAEA, INDC(NDS)-0833, 2021, and for Bi arXiv:2503.19488). A site's number counts its element's sites in the structure's order. The gradients are calculated with harder PAW data than usual, which can change the gradients at elements other than Bi by about a tenth.", "Spin–orbit coupling is left out, which can move the gradients at and beside Bi and Te. In our tests it moved some heavy elements' by next to nothing, and Bi's in Bi₂Se₃ by over half."], "caution": "Some of these results are doubtful; see the notes after them.", "structure": {"cell": {"a": 9.615, "b": 4.395, "c": 9.646, "beta": 99.22}, "sites": [["La", "2e", 0.0984, 0.25, 0.3342], ["La", "2e", 0.5994, 0.25, 0.3296], ["La", "2e", 0.8489, 0.25, 0.9892], ["Bi", "2e", 0.1673, 0.25, 0.7117], ["N", "2e", 0.0819, 0.25, 0.0997], ["Te", "2e", 0.6467, 0.25, 0.6644]], "relaxed_in": "r²SCAN+rVV10", "starting_structure": "a calculated one from the Alexandria database"}, "values": {"sites": {"La1": {"Vzz_1e21_V_per_m2": -14.6, "asymmetry": 0.15, "isotope": "139La", "quadrupole_coupling_size_MHz": 72.5, "highest_NQR_line_MHz": 15.5}, "La2": {"Vzz_1e21_V_per_m2": 13.5, "asymmetry": 0.1, "isotope": "139La", "quadrupole_coupling_size_MHz": 67.3, "highest_NQR_line_MHz": 14.4}, "La3": {"Vzz_1e21_V_per_m2": -12.6, "asymmetry": 0.89, "isotope": "139La", "quadrupole_coupling_size_MHz": 62.7, "highest_NQR_line_MHz": 12.3}, "Bi": {"Vzz_1e21_V_per_m2": 25.0, "asymmetry": 0.21, "Vzz_axis": "towards a neighbouring La", "isotope": "209Bi", "quadrupole_coupling_size_MHz": 255, "highest_NQR_line_MHz": 42.3}, "N": {"Vzz_1e21_V_per_m2": -1.11, "asymmetry": 0.38, "isotope": "14N", "quadrupole_coupling_size_MHz": 0.55, "highest_NQR_line_MHz": 0.465}, "Te": {"Vzz_1e21_V_per_m2": -3.35, "asymmetry": 0.43}}}, "ground_state": {"method": "r²SCAN+rVV10", "program": "dft", "energy_above_hull_meV_per_atom": 111, "magnetic_order": "none"}, "notes_on_the_results": {"notes": ["By Löwdin's projections, Bi's p orbital along the axis of Vzz holds 1.31 electrons, and the two across it 1.30 each on average. These counts move charge from anions to cations, so they compare only between sites with like neighbours, and to about 0.03 electron. In our tests an imbalance of under 0.2 electron followed the gradient poorly.", "At La1, La2, La3, N and Te, a coarser mesh of k-points may change the gradient by up to a quarter, or by 0.04 × 10²¹ V/m² where it is small.", "Where the asymmetry is near 1, Vzz's sign and axis say little."]}, "run_times": {"this_property": ["r²SCAN+rVV10 single point with electric field gradients, 2 runs (12 atoms, 800 eV cutoff): 54 s (210 k-points) and 87 s (450 k-points) on 16 vCPUs (AMD EPYC).", "r²SCAN+rVV10 single point (12 atoms, 210 k-points): 31 s on 16 vCPUs (AMD EPYC).", "Together these used 46 vCPU-minutes."]}}